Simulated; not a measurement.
{"formula": "LiZnCl3", "space_group": "Cmc2_1", "property": "refractive index and optical absorption", "method": {"name": "r²SCAN+rVV10 by independent particles, moved to HSE06's gap, without excitons, local fields, phonons or spin–orbit coupling", "program": "dft", "known_error": "In our tests on 54 crystals with direct gaps over 1.2 eV, it missed the refractive index measured below the gap by 3% on average, while Abbe numbers were about a quarter too high, and absorption near the edge was often only half the measured."}, "notes": ["Local fields would lower the index and the absorption most for light polarised perpendicular to its layers. In our tests on four layered semiconductors, that index less the one within the layers was 0.2 to 0.6 too high, so a large birefringence may be half the real one, and a small one many times too small or of the wrong sign.", "The onsets rest on HSE06's gap, which is too narrow in such halides, and leave out excitons, which lower a real edge and so take back part of that error. In our tests on five, that gap lay from 1.5 eV under the measured edge of absorption to 0.3 above it.", "The remaining notes are on the crystal's structure and ground state.", "The gap of a halide in r²SCAN+rVV10 is typically 25 to 35% too narrow, by our tests."], "values": {"refractive_index_at_long_wavelengths": 1.73, "electronic_permittivity": 2.99, "refractive_index_at_589_nm": 1.75, "refractive_index_at_589_nm_by_polarisation": {"along a": 1.75, "along b": 1.74, "along c": 1.77}, "birefringence_at_long_wavelengths": 0.036, "birefringence_at_589_nm": 0.038, "abbe_number": 46, "onset_of_direct_absorption_at_1_per_μm_eV": 5.95, "onset_above_band_gap_eV": 0.07, "onset_of_direct_absorption_at_10_per_μm_eV": 6.6, "direct_absorption_at_589_nm_per_μm": 0, "efficiency_of_an_ideal_solar_cell_0.5_μm_thick_by_direct_absorption_percent": 0.0}, "structure": {"cell": {"a": 3.667, "b": 19.07, "c": 6.088}, "sites": [["Li", "4a", 0, 0.1768, 0], ["Zn", "4a", 0, 0.3881, 0.0497], ["Cl", "4a", 0, 0.0567, 0.6956], ["Cl", "4a", 0, 0.2826, 0.2286], ["Cl", "4a", 0, 0.3863, 0.6863]], "relaxed_in": "r²SCAN+rVV10", "starting_structure": "a calculated one from the Alexandria database"}, "ground_state": {"method": "r²SCAN+rVV10", "program": "dft", "energy_above_hull_meV_per_atom": 8, "magnetic_order": "none"}, "notes_on_the_results": {"notes": ["Every transition is moved up by 0.94 eV, which makes the least direct gap 5.88 eV, as in HSE06. That is also its band gap.", "The transition across r²SCAN+rVV10's least direct gap, at Γ, is allowed: its Kane energy 2|p|²/m is 2.03 eV, as a mean over polarisations (0.00 along a, 6.1 along b and 0.00 along c).", "Some polarisation reaches 1 per μm at 5.89 eV, and at 6.06 eV all of them do, a spread of 0.17 eV. By axis, it is first reached at 6.03 eV along a, 5.89 eV along b and 6.06 eV along c.", "Up to 13 eV, the mean ε₂, smoothed by 0.1 eV, has peaks of 2.4 at 8.1 eV, 5.6 at 10.2 eV and 5.4 at 11.5 eV."]}, "run_times": {"this_property": ["HSE06 single point with band energies (10 atoms, 36 k-points, bands at 3 k-points): 16 s on 16 vCPUs (AMD EPYC).", "r²SCAN+rVV10 single point with independent-particle optics (10 atoms, 135 k-points, 77 bands, k·p interpolation between the k-points): 36 s on 4 vCPUs (Intel Xeon).", "r²SCAN+rVV10 single point with independent-particle optics (10 atoms, 135 k-points, 1 k-point for the optics, 24 empty bands): 23 s on 4 vCPUs (Intel Xeon).", "Together these used 8.2 vCPU-minutes."]}}